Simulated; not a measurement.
{"formula": "AlTe", "space_group": "C2/m", "property": "spin–orbit splittings at the band edges", "method": {"name": "r²SCAN with spin–orbit coupling", "program": "dft", "known_error": "In our tests on 11 semiconductors with no atom heavier than tellurium, r²SCAN's split-off energies were typically 5% under the measured ones (in Carrier and Wei, arXiv:cond-mat/0403409), while its gaps are usually too narrow, and its spin splittings have had only one test against measurement (Sakano et al., arXiv:1205.3005)."}, "notes": ["The bands, and so the gap, were made self-consistent with spin–orbit coupling, with no atom moved.", "The crystal has an inversion, which with time reversal keeps every level twofold, so no band's spins are split.", "Coordinates of k are in the reciprocal axes of the conventional cell.", "The remaining notes are on the crystal's structure and ground state.", "Without spin–orbit coupling, a narrow gap in r²SCAN+rVV10 of a compound of Sb, Te, Hg or Tl can be too wide as well as too narrow."], "structure": {"cell": {"a": 10.295, "b": 4.07, "c": 6.592, "beta": 102.91}, "sites": [["Al", "4i", 0.1136, 0, 0.4533], ["Te", "4i", 0.3283, 0, 0.7763]], "relaxed_in": "r²SCAN+rVV10", "starting_structure": "a calculated one from the Alexandria database"}, "values": {"r²SCAN_gap_without_the_coupling_eV": 1.24, "r²SCAN_gap_with_the_coupling_eV": 1.19, "valence_top_at": "zone-boundary point k = (1, 0, 0)", "conduction_bottom_at": "zone-boundary point k = (0.5, 0.5, 0)", "valence_spin_splitting_meV": 0, "valence_spin_splitting_coefficient_α_eV_Å": 0, "conduction_spin_splitting_meV": 0, "conduction_spin_splitting_coefficient_α_eV_Å": 0}, "ground_state": {"method": "r²SCAN+rVV10", "program": "dft", "energy_above_hull_meV_per_atom": 66, "magnetic_order": "none"}, "notes_on_the_results": {"notes": ["Without the coupling, neither edge is a threefold level that lies clear of the other bands, so no split-off energy is given.", "The remaining notes are on the crystal's structure and ground state.", "The crystal's relaxation began in space group P-1 with 4 atoms in the primitive cell, and ended within 0.03 Å of the higher symmetry of space group C2/m.", "Another structure of this formula, one built by analogy with a form of GaTe, in space group C2/m too but with its atoms arranged differently, lies 63 meV per atom below the crystal."]}, "run_times": {"this_property": ["r²SCAN single point, 2 runs (4 atoms): 10 s (72 k-points) and 15 s (315 k-points) on 4 vCPUs (Intel Xeon).", "r²SCAN single point with band energies, 2 runs (4 atoms, 72 k-points): 10 s (bands at 67 k-points) and 13 s (bands at 246 k-points) on 4 vCPUs (Intel Xeon).", "r²SCAN+SOC single point with band energies (4 atoms, 72 k-points, with a search for the band edges over many further k-points): 5 s on 16 vCPUs (AMD EPYC).", "Together these used 4.5 vCPU-minutes."]}}